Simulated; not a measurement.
{"formula": "SrP3", "space_group": "C2/m", "property": "band gap", "method": {"name": "HSE06, without phonons or spin–orbit coupling, but for the values that name the coupling", "program": "dft"}, "values": {"band_gap_eV": 0.96, "gap_type": "direct", "valence_top_at": "Γ", "conduction_bottom_at": "Γ", "least_direct_gap_eV": 0.96, "band_gap_with_spin_orbit_eV": 0.96}, "structure": {"cell": {"a": 11.533, "b": 7.442, "c": 8.612, "beta": 103.82}, "sites": [["Sr", "4i", 0.0423, 0, 0.2401], ["Sr", "4i", 0.2933, 0, 0.7234], ["P", "4i", 0.3275, 0, 0.3396], ["P", "4i", 0.4154, 0, 0.1338], ["P", "8j", 0.0976, 0.263, 0.5235], ["P", "8j", 0.1513, 0.2476, 0.987]], "relaxed_in": "r²SCAN", "starting_structure": "a calculated one from the Materials Project"}, "ground_state": {"method": "r²SCAN", "program": "dft", "energy_above_hull_meV_per_atom": 0, "band_gap_eV": 0.58, "magnetic_order": "none"}, "notes_on_the_results": {"notes": ["Spin–orbit coupling doesn't change the gap in r²SCAN on this structure, and so is taken not to change HSE06's."], "on_the_method": {"known_error": "In our tests on 27 semiconductors to which it gave under 1 eV, HSE06 missed the measured gap by 0.2 eV on average."}}, "run_times": {"this_property": ["HSE06 single point with band energies (16 atoms, 48 k-points, bands at 3 k-points): 31 s on 16 vCPUs (AMD EPYC).", "r²SCAN+SOC single point with band energies (16 atoms, 48 k-points, with a search for the band edges over many further k-points): 13 s on 16 vCPUs (AMD EPYC).", "Together these used 12 vCPU-minutes.", "Of these, the runs added for a study of the band edges with spin–orbit coupling (methods run: r²SCAN+SOC) used 3.5 vCPU-minutes.", "A calculation may also rest on runs that weren't added for it."]}}